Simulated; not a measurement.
{"formula": "TbPO4", "space_group": "I4_1/amd", "property": "relaxed structure and ground state", "method": {"name": "r²SCANh", "program": "our DFT code", "in_general": "The crystal is relaxed with density functional theory in our DFT code, a plane-wave PAW code, using r²SCANh, a hybrid of r²SCAN with a tenth of exact exchange, with spin. DFT starts from a learned potential's guess (PET-MAD or PET-OMat) where that lies near the starting structure, and from the starting structure too where the guess goes far. A few collinear magnetic orders are tried wherever a moment survives, and the relaxation keeps the starting symmetry unless such an order lowers it. All this is at 0 K, for perfectly ordered crystals, without zero-point energy, spin–orbit coupling, a Hubbard U or long-range dispersion forces. Here r²SCAN relaxes each crystal first and searches its magnetic orders. r²SCANh then relaxes it again on a coarser k-mesh, and its energy is corrected to the usual mesh by the change that r²SCAN shows between the two. That leaves an error of about 2 meV per atom in an insulator, and up to 20 in a metal. Where both functionals give a crystal no moments and a gap of over 0.15 eV, and r²SCAN shows that the coarser mesh displaces its structure, that is corrected in the same way.", "caveats": ["Holding 4f in the core can leave false steps in formation energy against La and Lu, which keep it in the valence. We haven't measured them in r²SCANh. A frozen 4f shell overstates the lanthanides' contraction. In our r²SCAN tests against measured cells, insulators' volumes were typically 2% too large with Pr or Nd and 1 to 2% too small with Dy to Tm, against 0.5% too large with Y, La or Lu.", "Our PAW files hold the 4f electrons of Tb in the core, as those of a trivalent ion, so its 4f moments and levels are left out unless a method treats that shell by name."]}, "notes": ["Tb is calculated as trivalent, with its 4f electrons held in the core, so their moment and levels are left out. Its PAW file is pslibrary's, regenerated by Quantum ESPRESSO 7.5's atomic code with an added f projector that was set by agreement with VASP.", "Holding 4f in the core can leave false steps in formation energy against La and Lu, which keep it in the valence. We haven't measured them in r²SCANh. A frozen 4f shell overstates the lanthanides' contraction. In our r²SCAN tests against measured cells, insulators' volumes were typically 2% too large with Pr or Nd and 1 to 2% too small with Dy to Tm, against 0.5% too large with Y, La or Lu."], "values": {"volume_Å3_per_atom": 12.01, "density_g_per_cm3": 5.85, "formation_energy_eV_per_atom": -3.344, "band_gap_eV": 7.63, "least_direct_gap_eV": 7.82, "magnetic_order_without_4f_moments": "none"}, "structure": {"origin_choice": 2, "cell": {"a": 6.912, "c": 6.033}, "sites": [["Tb", "4a", 0, 0.75, 0.125], ["P", "4b", 0, 0.25, 0.375], ["O", "16h", 0, 0.0759, 0.2166]], "relaxed_in": "r²SCANh", "starting_structure": "a measured one from the Crystallography Open Database", "before_relaxation": {"space_group": "I4_1/amd", "origin_choice": 2, "cell": {"a": 6.931, "c": 6.061}, "sites": [["Tb", "4a", 0, 0.75, 0.125], ["P", "4b", 0, 0.25, 0.375], ["O", "16h", 0, 0.0764, 0.2175]]}}, "measured": ["Measured at an unlisted temperature: a = 6.931 Å and c = 6.061 Å (Ni et al., American Mineralogist 80, 21, 1995; COD 9001655). The relaxed volume is 1.0% smaller. In the measured cell, the relaxed fractional coordinates put every atom within 0.01 Å of its measured place."], "notes_on_the_results": {"notes": ["Relaxed TbPO₄: space group I4_1/amd, 12 atoms in the primitive cell, 12.01 Å³ per atom, 5.85 g/cm³", "Neighbours: Tb has 8 O (4 at 2.32 and 4 at 2.39 Å) [distorted TbO₈ triangular dodecahedron]. P has 4 O at 1.54 Å. O has 1 P at 1.54 Å and 2 Tb at 2.32 and 2.39 Å. The shortest Tb–Tb distance is 3.77 Å.", "Formation energy: −3.344 eV per atom, from hcp Tb (space group P6_3/mmc, with weak ferromagnetic 5d moments in r²SCANh), black P (space group Cmce; measured enthalpies start from red P or else from white P, which lies higher) and O₂ molecules.", "Magnetism: no moments. Tb's 4f moment is left out, since its 4f electrons are held in the core.", "r²SCAN had relaxed the crystal to 12.08 Å³ per atom.", "Band gap (r²SCANh): 7.63 eV, indirect, from Γ to a point near k = (0.33, 0.33, 0). The least direct gap is 7.82 eV, at Γ. On this structure r²SCAN's gap is 6.69 eV, and its least direct gap is 6.89 eV. Here k is in the reciprocal axes of the conventional cell."]}, "run_times": {"this_calculation": ["Our DFT code, r²SCAN single point, 4 runs (12 atoms): from 5 s (3×3×3 k-mesh) to 12 s (256 k-points) on 4 vCPUs, summing to 37 s.", "Our DFT code, r²SCAN relaxation (12 atoms, 4×4×4 k-mesh, 5 steps): 12 s on 4 vCPUs (Intel Xeon).", "Our DFT code, r²SCANh relaxation (12 atoms, 3×3×3 k-mesh, 5 steps): 68 s on 16 vCPUs (Intel Xeon).", "Our DFT code, r²SCAN single point with band energies, 3 runs (12 atoms, 4×4×4 k-mesh): from 7 s (bands at 10 k-points) to 14 s (bands at 61 k-points) on 4 vCPUs (AMD EPYC), summing to 30 s.", "Our DFT code, r²SCANh single point with band energies (12 atoms, 32 k-points, bands at 3 k-points): 32 s on 16 vCPUs (AMD EPYC).", "Together these used 32 vCPU-minutes."]}}